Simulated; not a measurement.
{"formula": "CuHPO4", "space_group": "R-3", "property": "phonon spectrum", "method": {"name": "harmonic phonons by finite displacements in r²SCAN", "program": "The DFT code for the forces and phonopy 4.13 for the interpolation, with our own scripts for the force constants and sums", "known_error": "In our tests of r²SCAN on magnetic insulators, mostly with a U, the highest optical frequency at Γ, without any longitudinal shift, was typically 1% from the measured one and at worst 35% (17 crystals), and the entropy, which lacks the spins' part, up to 22% too low (4)."}, "notes": ["The force constants are from frozen waves at 4 distinct wavevectors, on a superlattice that is at least 13 Å across.", "The LO–TO splitting is from Born charges and ε∞ found by perturbation theory with PBEsol+U, on the crystal as relaxed in PBEsol+U, with a U of 7 eV on Cu, so the longitudinal modes and the highest frequency are less sure than the rest.", "The optical frequencies at Γ are without the shift of the longitudinal modes.", "The sums over the modes are given whether or not the crystal survives to each temperature, and leave out anharmonicity, thermal expansion and the spins' part.", "An instability between the calculated wavevectors could be missed, as could a weak one to a uniform strain.", "The Debye temperature is that of a Debye spectrum with the same mean frequency, and can lie far from the usual one, which rests on the sound waves.", "The dispersion's lines are in the reciprocal axes of the conventional cell, and run from Γ up to the wave that doubles the primitive cell. A point with * is interpolated, which is least sure for the lowest branches, and can make a real mode imaginary. At ζ = 0 the longitudinal modes have their shift for that direction. Only the lowest and the highest modes are listed, and … stands for the rest.", "Wavevectors q are in the reciprocal axes of the conventional cell. After ≡ comes the shortest equivalent one.", "The remaining notes are on the crystal's structure and ground state.", "r²SCAN can choose the wrong magnetic order, or give one to a crystal that really has none."], "caution": "The crystal's structure or ground state is in some doubt; see the notes after the results.", "structure": {"cell": {"a": 16.051, "c": 6.656}, "sites": [["Cu", "18f", 0.0111, 0.2625, 0.1769], ["H", "18f", 0.0239, 0.8574, 0.2943], ["P", "18f", 0.0655, 0.4997, 0.2494], ["O", "18f", 0.0091, 0.6057, 0.7205], ["O", "18f", 0.025, 0.5658, 0.3095], ["O", "18f", 0.0464, 0.1788, 0.7263], ["O", "18f", 0.085, 0.234, 0.3632]], "relaxed_in": "r²SCAN", "starting_structure": "a measured one from the Crystallography Open Database"}, "values": {"has_imaginary_modes": false, "highest_frequency_cm-1": 3378, "optical_frequencies_at_gamma_cm-1": [80, 102, 102, 111, 112, 112, 122, 128, 128, 132, 132, 134, 148, 152, 152, 158, 159, 159, 164, 164, 169, 173, 173, 179, 179, 191, 191, 209, 209, 215, 218, 218, 230, 236, 249, 249, 270, 270, 271, 289, 289, 294, 304, 318, 318, 332, 339, 351, 351, 355, 370, 370, 371, 377, 377, 378, 378, 463, 467, 467, 468, 481, 481, 533, 540, 540, 542, 542, 546, 567, 567, 573, 573, 578, 578, 599, 601, 601, 607, 607, 622, 644, 651, 651, 658, 658, 693, 911, 917, 917, 922, 922, 927, 974, 974, 980, 980, 987, 999, 1019, 1024, 1024, 1046, 1046, 1046, 1088, 1088, 1094, 1105, 1105, 1134, 1188, 1188, 1188, 1188, 1193, 1208, 3317, 3325, 3325, 3338, 3342, 3342], "highest_longitudinal_frequency_at_gamma_cm-1": 3378, "frequencies_at_zone_boundary_cm-1": {"q = (0, 1/2, 1) ≡ (1/2, 1/2, 0)": [37, 54, 80, 84, 85, 99, 115, 116, 119, 122, 125, 126, 127, 132, 137, 144, 149, 151, 153, 159, 159, 161, 164, 166, 173, 175, 182, 188, 193, 204, 205, 209, 212, 221, 222, 226, 240, 244, 248, 260, 273, 274, 291, 299, 300, 306, 309, 312, 331, 337, 349, 356, 359, 362, 366, 370, 378, 380, 384, 386, 464, 466, 467, 474, 479, 483, 534, 537, 541, 543, 548, 548, 563, 565, 572, 574, 578, 582, 598, 600, 603, 607, 614, 620, 644, 648, 652, 662, 672, 691, 913, 917, 918, 919, 922, 924, 977, 978, 979, 992, 1004, 1005, 1015, 1026, 1037, 1042, 1046, 1055, 1086, 1086, 1096, 1124, 1126, 1132, 1187, 1187, 1189, 1192, 1198, 1202, 3316, 3327, 3334, 3340, 3351, 3356], "q = (1/2, 0, 1/2)": [63, 71, 76, 80, 85, 96, 99, 104, 111, 116, 122, 123, 128, 130, 142, 146, 148, 150, 155, 158, 158, 163, 167, 168, 174, 175, 180, 190, 193, 193, 206, 209, 213, 218, 222, 224, 229, 240, 254, 260, 262, 267, 295, 298, 306, 308, 320, 321, 331, 334, 353, 354, 358, 364, 364, 370, 375, 380, 381, 383, 467, 468, 470, 473, 481, 486, 533, 533, 537, 544, 549, 549, 571, 574, 575, 578, 580, 582, 590, 592, 599, 612, 614, 615, 648, 649, 654, 660, 665, 693, 915, 917, 917, 919, 921, 923, 975, 979, 979, 981, 992, 993, 1016, 1025, 1032, 1044, 1055, 1062, 1076, 1078, 1120, 1120, 1126, 1134, 1186, 1187, 1189, 1191, 1198, 1214, 3316, 3328, 3332, 3335, 3336, 3340], "q = (0, 0, 3/2) ≡ (0, 1, 1/2)": [72, 72, 82, 82, 85, 102, 108, 112, 113, 113, 116, 116, 125, 141, 141, 144, 146, 146, 158, 158, 160, 165, 165, 167, 179, 180, 180, 186, 186, 202, 207, 207, 216, 220, 220, 228, 237, 237, 254, 254, 273, 274, 299, 299, 300, 303, 303, 310, 324, 330, 349, 359, 359, 360, 360, 377, 377, 378, 378, 386, 469, 469, 473, 473, 480, 491, 536, 536, 541, 546, 546, 546, 571, 571, 574, 578, 580, 580, 596, 596, 597, 607, 607, 614, 645, 645, 653, 667, 667, 692, 917, 917, 919, 920, 920, 921, 979, 984, 987, 987, 988, 988, 1024, 1029, 1029, 1047, 1047, 1048, 1078, 1087, 1121, 1121, 1130, 1130, 1186, 1190, 1190, 1198, 1198, 1201, 3316, 3329, 3329, 3339, 3340, 3340]}, "dispersion_cm-1": {"(ζ, 0, 0)": {"ζ = 0": [0, 0, 0, 80, 102, 102, 111, 112, 112, 121, 128, 128, 132, 134, 137, 148, 152, 153, 158, 159, 159, "…", 3317, 3325, 3338, 3342, 3342, 3378], "ζ = 3/4*": [50, 60, 63, 84, 87, 97, 114, 117, 120, 121, 121, 127, 131, 132, 138, "…", 3329, 3333, 3340, 3348, 3357], "ζ = 3/2": [37, 54, 79, 84, 85, 99, 115, 116, 119, 122, 125, 126, 127, 132, 137, "…", 3327, 3334, 3340, 3351, 3356]}, "(ζ, ζ, 0)": {"ζ = 0": [0, 0, 0, 80, 102, 102, 111, 112, 112, 121, 128, 128, 132, 134, 137, 148, 152, 153, 158, 159, 159, "…", 3317, 3325, 3338, 3342, 3342, 3378], "ζ = 1/3*": [34, 41, 69, 81, 93, 101, 111, 114, 118, 121, 122, 127, 130, 132, 142, "…", 3326, 3334, 3340, 3347, 3363], "ζ = 1/2": [37, 54, 79, 84, 85, 99, 115, 116, 119, 122, 125, 126, 127, 132, 137, "…", 3327, 3334, 3340, 3351, 3356]}, "(0, 0, ζ)": {"ζ = 0": [0, 0, 0, 80, 102, 102, 111, 112, 112, 123, 128, 128, 132, 132, 134, 148, 152, 152, 158, 159, 159, 164, 164, 169, "…", 1216, 3317, 3325, 3325, 3339, 3342, 3342], "ζ = 3/4*": [62, 62, 76, 86, 86, 91, 106, 106, 112, 120, 120, 129, 133, 133, 136, 145, 147, 147, 153, 161, 161, 161, "…", 1205, 3316, 3332, 3332, 3338, 3341, 3341], "ζ = 3/2": [72, 72, 82, 82, 85, 102, 108, 112, 113, 113, 116, 116, 125, 141, 141, 144, 146, 146, 158, 158, 160, 165, 165, "…", 1201, 3316, 3329, 3329, 3339, 3340, 3340]}}, "density_of_states": {"bin_width_cm-1": 200, "percent_of_modes": [24, 24, 16, 8, 9, 14, 1, 0, 0, 0, 0, 0, 0, 0, 0, 0, 5]}, "mean_frequency_cm-1": 648, "mean_frequency_by_element_cm-1": {"Cu": 205, "H": 1632, "P": 633, "O": 517}, "debye_temperature_of_the_mean_frequency_K": 1244, "widest_gap_cm-1": 2098, "branch_groups": [{"branches": 42, "range_cm-1": [0, 278], "kinetic_energy_percent": {"O": 54, "Cu": 33, "P": 11}}, {"branches": 18, "range_cm-1": [288, 393], "kinetic_energy_percent": {"O": 70, "Cu": 18}}, {"branches": 6, "range_cm-1": [462, 491], "kinetic_energy_percent": {"O": 81, "P": 12}}, {"branches": 6, "range_cm-1": [531, 552], "kinetic_energy_percent": {"O": 70, "P": 22}}, {"branches": 12, "range_cm-1": [561, 626], "kinetic_energy_percent": {"O": 77, "P": 15}}, {"branches": 5, "range_cm-1": [644, 672], "kinetic_energy_percent": {"H": 80, "O": 17}}, {"branches": 1, "range_cm-1": [690, 693], "kinetic_energy_percent": {"H": 80, "O": 18}}, {"branches": 6, "range_cm-1": [911, 927], "kinetic_energy_percent": {"O": 86, "P": 12}}, {"branches": 6, "range_cm-1": [974, 1007], "kinetic_energy_percent": {"O": 67, "P": 31}}, {"branches": 12, "range_cm-1": [1015, 1146], "kinetic_energy_percent": {"O": 59, "P": 38}}, {"branches": 6, "range_cm-1": [1186, 1217], "kinetic_energy_percent": {"H": 84}}, {"branches": 1, "range_cm-1": [3315, 3317], "kinetic_energy_percent": {"H": 94}}, {"branches": 5, "range_cm-1": [3325, 3378], "kinetic_energy_percent": {"H": 94}}], "zero_point_energy_meV_per_atom": 120.6, "vibrational_free_energy_meV_per_atom": {"50 K": 120, "100 K": 119, "200 K": 112, "298 K": 99, "600 K": 32, "1000 K": -107}, "vibrational_entropy_J_per_K_mol_atoms": {"50 K": 1.0, "100 K": 3.8, "200 K": 9.8, "298 K": 15.1, "600 K": 27.5, "1000 K": 38.5}, "isochoric_heat_capacity_J_per_K_mol_atoms": {"50 K": 2.3, "100 K": 6.1, "200 K": 11.5, "298 K": 15.0, "600 K": 20.3, "1000 K": 22.5}, "isochoric_specific_heat_at_298_K_J_per_g_K": 0.657, "mean_on_site_force_constant_N_per_m": {"Cu": 213, "H": 240, "P": 994, "O": 388}, "rms_displacement_along_one_axis_at_298_K_Å": {"Cu": 0.087, "H": 0.167, "P": 0.078, "O": 0.102}, "rms_displacement_along_one_axis_at_0_K_Å": {"Cu": 0.042, "H": 0.136, "P": 0.041, "O": 0.06}, "rms_displacement_by_axis_at_298_K_Å": {"Cu": {"c": 0.084, "perpendicular to c": 0.089}, "H": {"c": 0.179, "perpendicular to c": 0.16}, "P": {"c": 0.079, "perpendicular to c": 0.078}, "O": {"c": 0.1, "perpendicular to c": 0.103}}}, "ground_state": {"method": "r²SCAN", "program": "dft", "energy_above_hull_meV_per_atom": 0, "magnetic_order": "antiferromagnetic"}, "notes_on_the_results": {"notes": ["The zone's boundary is listed only where a wave doubles the cell. The softest mode there has 42% of its kinetic energy on O, 39% on Cu and 19% on P, and moves the atoms mostly perpendicular to c.", "The forces are those of its calculated antiferromagnetic order at 0 K.", "The remaining notes are on the crystal's structure and ground state.", "Without a U, the gap in r²SCAN of a compound with moments on an open d shell can be several times too narrow."]}, "run_times": {"this_property": ["r²SCAN single point, 190 runs (spin-polarised): from 34 s (84 atoms, 28 k-points) to 4.6 min (168 atoms, 14 k-points) on 16 vCPUs, summing to 8.0 h.", "PBEsol+U single point, 3 runs (84 atoms, spin-polarised): from 20 s (54 k-points) to 33 s (3×3×3 k-mesh) on 16 vCPUs, summing to 82 s.", "PBEsol+U search for the lowest filling of the orbitals (84 atoms, 4 k-points, spin-polarised, light settings): 1.9 min on 4 vCPUs (Intel Xeon).", "PBEsol+U relaxation (84 atoms, 3×3×3 k-mesh, spin-polarised, 8 steps): 71 s on 16 vCPUs (Intel Xeon).", "PBEsol+U single point with band energies, 2 runs (84 atoms, 54 k-points, spin-polarised): 37 s (bands at 15 k-points) and 94 s (bands at 23 k-points) on 16 vCPUs.", "PBEsol+U DFPT permittivity and Born charges with their ground state (84 atoms, 3×3×3 k-mesh, further k-points of its own for the field's response, spin-polarised): 2.6 min on 16 vCPUs (Intel Xeon).", "phonopy, phonon spectrum and thermal properties from given force constants (42 atoms): 60 s on 4 vCPUs (Intel Xeon).", "phonopy, phonon density of states from given force constants (42 atoms): 23 s on 4 vCPUs (Intel Xeon).", "phonopy, phonon dispersion from given force constants (42 atoms): 4 s on 4 vCPUs (Intel Xeon).", "Together these used 130 vCPU-hours."]}}